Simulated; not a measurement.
{"formula": "CsSb2F7", "space_group": "C2/c", "property": "surface energy and band edges", "of": {"face": "(1 0 0)", "termination": "half a plane of F, with SbF at 1.57 Å beneath it as cut"}, "method": {"name": "r²SCAN on a slab, with HSE06 for the band edges that are marked so", "program": "dft", "known_error": "In our tests on ten faces, ionisation energies were on average 0.4 eV off in HSE06 and 0.8 in r²SCAN, and up to 1.1 and 1.7 too low (MgO), and seven faces' affinities 0.3 and 0.4 eV off on average, and up to 0.9 and 1.2; the surface energy is untested."}, "notes": ["The cut leaves half of one plane on each side, and a face that ends in a whole plane can have very different values.", "The cut breaks 5.3 Sb–F (2.24 Å) bonds per nm², for the two new faces together.", "The slab is bare and stoichiometric. A learned potential (PET-OMat) chose its cut and starting positions, from which r²SCAN relaxed it, with its middle held. A reconstruction may have been missed.", "The values leave out spin–orbit coupling.", "The remaining notes are on the crystal's structure and ground state.", "The gap of a halide in r²SCAN is typically 25 to 35% too narrow, by our tests."], "structure": {"cell": {"a": 19.306, "b": 6.877, "c": 5.516, "beta": 90.44}, "sites": [["Cs", "4c", 0.25, 0.25, 0], ["Sb", "8f", 0.0814, 0.2324, 0.5332], ["F", "4e", 0, 0.9203, 0.25], ["F", "8f", 0.0814, 0.3799, 0.8369], ["F", "8f", 0.1316, 0.0198, 0.6961], ["F", "8f", 0.1777, 0.3317, 0.4955]], "relaxed_in": "r²SCAN", "starting_structure": "a measured one from the Crystallography Open Database", "slab": {"atoms": 60, "thickness_A": 29.0, "surface_cell": {"a": 5.52, "b": 6.88, "gamma": 90.0}}}, "values": {"surface_energy_J_per_m2": 0.24, "ionisation_energy_eV": 7.47, "electron_affinity_eV": 2.63, "ionisation_energy_hse06_eV": 7.98, "electron_affinity_hse06_eV": 2.33, "gap_at_face_eV": 4.84, "tensile_surface_stress_averaged_over_directions_N_per_m": 0.3, "outer_atoms_move_out_from_slab_middle_A": {"F": -0.33}}, "ground_state": {"method": "r²SCAN", "program": "dft", "energy_above_hull_meV_per_atom": 0, "magnetic_order": "none"}, "notes_on_the_results": {"notes": ["Another cut of this face gives 0.27 J/m²."]}, "run_times": {"this_property": ["The learned potential PET-OMat, first guess at the structure, which DFT may not use (20 atoms): 13 s on 4 vCPUs (AMD EPYC).", "The learned potential PET-OMat, screening and relaxations of candidate slabs, 3 runs (at most 128 atoms): from 77 s (1 face) to 16 min (15 faces) on 16 vCPUs (AMD EPYC), summing to 20 min.", "r²SCAN relaxation in a fixed cell, 8 runs (cell with vacuum): from 25 s (60 atoms, 9 k-points, 2 steps) to 85 s (100 atoms, 4 k-points, 7 steps) on 16 vCPUs, summing to 5.7 min.", "r²SCAN single point, 11 runs (cell with vacuum): from 11 s (40 atoms, 6 k-points) to 55 s (120 atoms, 8 k-points) on 16 vCPUs, summing to 5.3 min.", "r²SCAN single point, 4 runs: from 12 s (20 atoms, 36 k-points) to 39 s (40 atoms, 6 k-points, cell with vacuum) on 4 vCPUs, summing to 81 s.", "r²SCAN single point with band energies, 4 runs (cell with vacuum): from 55 s (60 atoms, 12 k-points, bands at 29 k-points) to 2.3 min (120 atoms, 8 k-points, bands at 14 k-points) on 16 vCPUs (AMD EPYC), summing to 6.3 min.", "r²SCAN single point with band energies, 2 runs (20 atoms, bands at 1 k-point): 9 s (25 k-points) and 10 s (18 k-points) on 4 vCPUs.", "HSE06 single point with band energies (20 atoms, 18 k-points, bands at 3 k-points): 25 s on 16 vCPUs (AMD EPYC).", "HSE06 single point, 4 runs (cell with vacuum): from 43 s (40 atoms, 6 k-points) to 2.4 min (80 atoms, 3 k-points) on 16 vCPUs, summing to 6.2 min.", "Together these used 12 vCPU-hours.", "These runs were for 4 cuts of its faces together."]}}